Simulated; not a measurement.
{"series": "Permittivity and gap: perovskite SrTiO₃ with n times 1 Ca for Sr and 1 Hf for Ti, with its cations in a quasi-random order, stress-free", "what_changes": "the share", "about": "These values are gathered from the members' own records, and the series may have further members that aren't given here. A pair of members is compared in the methods that have both. The methods disagree on it if two put it in opposite orders, each by more than any stated margin, and it's otherwise too close to tell if one is within that margin. Signs are counted likewise. A percentage is null where the mean size is within the margin. Agreement between methods doesn't show that they're right.", "quantities": [{"quantity": "1000 over the mean static permittivity", "methods_and_checks": [{"for": ["n = 0"], "about": "DFT in VASP at 0 K, in small ordered cells, from structures that the learned potential PET-MAD proposed. Each functional has its own relaxations. A ferroelectric cell's permittivity is that of one frozen domain. So a dopant or strain that makes it more polar can lower it here, and yet raise it at room temperature, by bringing the Curie point nearer. No such permittivity has a check against measurements. Of the checks against measurements that bear on such cells, r²SCAN+rVV10 passed 2 and missed 2, as the members' records say. Undoped SrTiO₃ is slightly ferroelectric here in r²SCAN+rVV10 and PBEsol, but not in the LDA, so a change that undoes this can raise its permittivity. The real crystal isn't polar even when cold, because of its ions' quantum motion, which is left out here."}, {"for": ["n = 1 in 8 formula units, Sr₇CaTi₇HfO₂₄", "n = 2 in 8 formula units, Sr₆Ca₂Ti₆Hf₂O₂₄", "n = 4 in 8 formula units, Sr₄Ca₄Ti₄Hf₄O₂₄"], "about": "DFT in VASP at 0 K, in small ordered cells, from structures that the learned potential PET-MAD proposed. Each functional has its own relaxations. A ferroelectric cell's permittivity is that of one frozen domain. So a dopant or strain that makes it more polar can lower it here, and yet raise it at room temperature, by bringing the Curie point nearer. No such permittivity has a check against measurements. Of the checks against measurements that bear on such cells, r²SCAN+rVV10 passed 2 and missed 3, as the members' records say. It missed the check of changes with doping and alloying. A doped cell is one arrangement in one shape of cell, either of which can decide the sign of a change. Undoped SrTiO₃ is slightly ferroelectric here in r²SCAN+rVV10 and PBEsol, but not in the LDA, so a change that undoes this can raise its permittivity. The real crystal isn't polar even when cold, because of its ions' quantum motion, which is left out here."}, {"for": ["n = 6 in 8 formula units, Sr₂Ca₆Ti₂Hf₆O₂₄"], "about": "DFT in VASP at 0 K, in small ordered cells, from structures that the learned potential PET-MAD proposed. Each functional has its own relaxations. A ferroelectric cell's permittivity is that of one frozen domain. So a dopant or strain that makes it more polar can lower it here, and yet raise it at room temperature, by bringing the Curie point nearer. No such permittivity has a check against measurements. Of the checks against measurements that bear on such cells, r²SCAN+rVV10 passed 2 and missed 1, as the members' records say. It missed the check of changes with doping and alloying. A doped cell is one arrangement in one shape of cell, either of which can decide the sign of a change. Undoped SrTiO₃ is slightly ferroelectric here in r²SCAN+rVV10 and PBEsol, but not in the LDA, so a change that undoes this can raise its permittivity. The real crystal isn't polar even when cold, because of its ions' quantum motion, which is left out here."}], "members": [{"member": "n = 0", "note": "By formal charges, its ions' shifts give a polarisation in µC/cm² of 8.6 in r²SCAN+rVV10, 13.5 in PBEsol and 0 in the LDA. Its own record lists a doubt.", "r²SCAN+rVV10": 1.5, "PBEsol": 3.1, "LDA": 1.5}, {"member": "n = 1 in 8 formula units, Sr₇CaTi₇HfO₂₄", "note": "By formal charges, its ions' shifts give a polarisation in µC/cm² of 14.6 in r²SCAN+rVV10, 17.3 in PBEsol and 11.5 in the LDA. Its own record lists a doubt.", "r²SCAN+rVV10": 8.1, "LDA": 2.9}, {"member": "n = 2 in 8 formula units, Sr₆Ca₂Ti₆Hf₂O₂₄", "note": "As the cell repeats, its added Ca and Hf atoms form endless rows of sites under 4 Å apart. Its own record lists a doubt."}, {"member": "n = 4 in 8 formula units, Sr₄Ca₄Ti₄Hf₄O₂₄", "note": "As the cell repeats, its added Ca and Hf atoms form an endless network of sites under 4 Å apart. By formal charges, its ions' shifts give a polarisation in µC/cm² of 8.5 in r²SCAN+rVV10, 8.3 in PBEsol and 7 in the LDA. Its own record lists a doubt.", "r²SCAN+rVV10": 15.6, "PBEsol": 16.7, "LDA": 16.5}, {"member": "n = 6 in 8 formula units, Sr₂Ca₆Ti₂Hf₆O₂₄", "note": "As the cell repeats, its remaining Sr and Ti atoms form endless rows of sites under 4 Å apart. By formal charges, its ions' shifts give a polarisation in µC/cm² of 7.9 in r²SCAN+rVV10, 8 in PBEsol and 7.6 in the LDA. Its own record lists a doubt.", "r²SCAN+rVV10": 27.7, "PBEsol": 24.0, "LDA": 25.5}]}, {"quantity": "the permittivity between fields of ±1 MV/cm along the most polarisable axis", "methods_and_checks": [{"for": ["n = 0"], "about": "DFT in VASP at 0 K, in small ordered cells, from structures that the learned potential PET-MAD proposed. Each functional has its own relaxations. Of the checks against measurements that bear on such cells, r²SCAN+rVV10 passed none and missed 1, as the members' records say."}, {"for": ["n = 1 in 8 formula units, Sr₇CaTi₇HfO₂₄", "n = 2 in 8 formula units, Sr₆Ca₂Ti₆Hf₂O₂₄", "n = 4 in 8 formula units, Sr₄Ca₄Ti₄Hf₄O₂₄"], "about": "DFT in VASP at 0 K, in small ordered cells, from structures that the learned potential PET-MAD proposed. Each functional has its own relaxations. Of the checks against measurements that bear on such cells, r²SCAN+rVV10 passed none and missed 1, as the members' records say. A doped cell is one arrangement in one shape of cell, either of which can decide the sign of a change."}, {"for": ["n = 6 in 8 formula units, Sr₂Ca₆Ti₂Hf₆O₂₄"], "about": "DFT in VASP at 0 K, in small ordered cells, from structures that the learned potential PET-MAD proposed. Each functional has its own relaxations. For such cells it has no check against measurements. A doped cell is one arrangement in one shape of cell, either of which can decide the sign of a change."}], "members": [{"member": "n = 0", "note": "The field switches it in r²SCAN+rVV10 and PBEsol. Its own record lists a doubt.", "r²SCAN+rVV10": 239.0, "PBEsol": 267.0, "LDA": 195.0}, {"member": "n = 1 in 8 formula units, Sr₇CaTi₇HfO₂₄", "note": "The field switches it in every functional. Its own record lists a doubt.", "r²SCAN+rVV10": 192.0, "PBEsol": 203.0, "LDA": 181.0}, {"member": "n = 2 in 8 formula units, Sr₆Ca₂Ti₆Hf₂O₂₄", "note": "As the cell repeats, its added Ca and Hf atoms form endless rows of sites under 4 Å apart. Its own record lists a doubt."}, {"member": "n = 4 in 8 formula units, Sr₄Ca₄Ti₄Hf₄O₂₄", "note": "As the cell repeats, its added Ca and Hf atoms form an endless network of sites under 4 Å apart. The field switches it in r²SCAN+rVV10 and PBEsol. Its own record lists a doubt.", "r²SCAN+rVV10": 87.0, "PBEsol": 99.0, "LDA": 82.6}, {"member": "n = 6 in 8 formula units, Sr₂Ca₆Ti₂Hf₆O₂₄", "note": "As the cell repeats, its remaining Sr and Ti atoms form endless rows of sites under 4 Å apart. Its own record lists a doubt.", "r²SCAN+rVV10": 45.1, "PBEsol": 55.6, "LDA": 52.7}]}, {"quantity": "the gap, in eV", "methods_and_checks": [{"for": ["n = 0"], "about": "DFT in VASP at 0 K, in small ordered cells, from structures that the learned potential PET-MAD proposed. Each functional has its own relaxations, but for the hybrids and any G₀W₀, which are on the r²SCAN+rVV10 structures. Of the checks against measurements that bear on such cells, HSE06 passed 1 and missed none, as the members' records say."}, {"for": ["n = 1 in 8 formula units, Sr₇CaTi₇HfO₂₄", "n = 2 in 8 formula units, Sr₆Ca₂Ti₆Hf₂O₂₄", "n = 4 in 8 formula units, Sr₄Ca₄Ti₄Hf₄O₂₄", "n = 6 in 8 formula units, Sr₂Ca₆Ti₂Hf₆O₂₄"], "about": "DFT in VASP at 0 K, in small ordered cells, from structures that the learned potential PET-MAD proposed. Each functional has its own relaxations, but for the hybrids and any G₀W₀, which are on the r²SCAN+rVV10 structures. Of the checks against measurements that bear on such cells, HSE06 passed 1 and missed none, as the members' records say. A doped cell is one arrangement in one shape of cell, either of which can decide the sign of a change."}], "members": [{"member": "n = 0", "note": "Its own record lists a doubt.", "r²SCAN+rVV10": 2.38, "PBEsol": 2.12, "LDA": 1.98, "HSE06": 3.49, "dielectric-dependent hybrid": 3.42}, {"member": "n = 1 in 8 formula units, Sr₇CaTi₇HfO₂₄", "note": "Its own record lists a doubt.", "r²SCAN+rVV10": 2.6, "PBEsol": 2.26, "LDA": 2.14, "HSE06": 3.73, "dielectric-dependent hybrid": 3.76}, {"member": "n = 2 in 8 formula units, Sr₆Ca₂Ti₆Hf₂O₂₄", "note": "As the cell repeats, its added Ca and Hf atoms form endless rows of sites under 4 Å apart. Its own record lists a doubt.", "r²SCAN+rVV10": 2.82, "PBEsol": 2.47, "LDA": 2.39, "HSE06": 3.97, "dielectric-dependent hybrid": 4.09}, {"member": "n = 4 in 8 formula units, Sr₄Ca₄Ti₄Hf₄O₂₄", "note": "As the cell repeats, its added Ca and Hf atoms form an endless network of sites under 4 Å apart. Its own record lists a doubt.", "r²SCAN+rVV10": 3.07, "PBEsol": 2.72, "LDA": 2.62, "HSE06": 4.24, "dielectric-dependent hybrid": 4.47}, {"member": "n = 6 in 8 formula units, Sr₂Ca₆Ti₂Hf₆O₂₄", "note": "As the cell repeats, its remaining Sr and Ti atoms form endless rows of sites under 4 Å apart. Its own record lists a doubt.", "r²SCAN+rVV10": 3.62, "PBEsol": 3.22, "LDA": 3.16, "HSE06": 4.83, "dielectric-dependent hybrid": 5.21}], "agreement": {"margin": 0.02, "all methods": {"on_each_member's_sign": {"agree": 5, "disagree": 0}, "on_each_pair's_order": {"agree": 10, "disagree": 0}}, "PBEsol against r²SCAN+rVV10": {"on_each_member's_sign": {"agree": 5, "disagree": 0}, "on_each_pair's_order": {"agree": 10, "disagree": 0}, "mean_difference": -0.34, "mean_absolute_difference_as_percent_of_the_mean_size": 11.7, "mean_absolute_difference_in_changes_between_members_as_percent_of_their_mean_size": 9.8}, "LDA against r²SCAN+rVV10": {"on_each_member's_sign": {"agree": 5, "disagree": 0}, "on_each_pair's_order": {"agree": 10, "disagree": 0}, "mean_difference": -0.44, "mean_absolute_difference_as_percent_of_the_mean_size": 15.2, "mean_absolute_difference_in_changes_between_members_as_percent_of_their_mean_size": 5.1}, "HSE06 against r²SCAN+rVV10": {"on_each_member's_sign": {"agree": 5, "disagree": 0}, "on_each_pair's_order": {"agree": 10, "disagree": 0}, "mean_difference": 1.15, "mean_absolute_difference_as_percent_of_the_mean_size": 39.8, "mean_absolute_difference_in_changes_between_members_as_percent_of_their_mean_size": 8.1}, "dielectric-dependent hybrid against r²SCAN+rVV10": {"on_each_member's_sign": {"agree": 5, "disagree": 0}, "on_each_pair's_order": {"agree": 10, "disagree": 0}, "mean_difference": 1.29, "mean_absolute_difference_as_percent_of_the_mean_size": 44.6, "mean_absolute_difference_in_changes_between_members_as_percent_of_their_mean_size": 45.4}}}]}